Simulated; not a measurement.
{"formula": "Tl2PbHgCl4", "space_group": "C2/m", "property": "electric field gradients and quadrupole couplings", "method": {"name": "r²SCAN+rVV10", "program": "dft", "known_error": "These runs use's own PAW data, which differ from the ground state's."}, "notes": ["The gradients are for atoms at rest. Vzz is the tensor's principal value of largest size. A coupling is the size of eQVzz/h, for the isotope's tabulated quadrupole moment Q (Stone, IAEA, INDC(NDS)-0833, 2021). A site's number counts its element's sites in the structure's order.", "Spin–orbit coupling is left out, which can move the gradients at and beside Tl, Pb and Hg. In our tests it moved some heavy elements' by next to nothing, and Bi's in Bi₂Se₃ by over half.", "The remaining notes are on the crystal's structure and ground state.", "Without spin–orbit coupling, the gap in r²SCAN+rVV10 of a halide of Tl or Pb is typically about 10% too narrow.", "With spin–orbit coupling a gap in r²SCAN+rVV10 is usually too narrow, so it needn't be nearer the real one than the gap without."], "values": {"sites": {"Tl": {"Vzz_1e21_V_per_m2": 4.35, "asymmetry": 0.04}, "Pb": {"Vzz_1e21_V_per_m2": 8.79, "asymmetry": 0.53}, "Hg": {"Vzz_1e21_V_per_m2": -2.52, "asymmetry": 0.73, "Vzz_axis": "at 82° to its shortest bond (to Tl)", "isotope": "201Hg", "quadrupole_coupling_size_MHz": 23.5, "highest_NQR_line_MHz": 12.8}, "Cl1": {"Vzz_1e21_V_per_m2": 2.83, "asymmetry": 0.18, "isotope": "35Cl", "quadrupole_coupling_size_MHz": 5.58, "highest_NQR_line_MHz": 2.81}, "Cl2": {"Vzz_1e21_V_per_m2": -3.88, "asymmetry": 0.66, "isotope": "35Cl", "quadrupole_coupling_size_MHz": 7.67, "highest_NQR_line_MHz": 4.1}}}, "structure": {"cell": {"a": 12.829, "b": 4.393, "c": 8.941, "beta": 110.38}, "sites": [["Tl", "4i", 0.1924, 0, 0.7017], ["Pb", "2a", 0, 0, 0], ["Hg", "2d", 0, 0.5, 0.5], ["Cl", "4i", 0.1491, 0, 0.3241], ["Cl", "4i", 0.3725, 0, 0.0634]], "relaxed_in": "r²SCAN+rVV10", "starting_structure": "a calculated one from the Alexandria database"}, "ground_state": {"method": "r²SCAN+rVV10", "program": "dft", "energy_above_hull_meV_per_atom": 52, "magnetic_order": "none"}, "notes_on_the_results": {"notes": ["We haven't compared a gradient at Tl, Pb and Hg with measurement, so the known error doesn't cover it."]}, "run_times": {"this_property": ["r²SCAN+rVV10 single point with electric field gradients (8 atoms, 200 k-points): 40 s on 4 vCPUs (Intel Xeon)."]}}